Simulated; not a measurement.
{"formula": "V2PtN", "space_group": "P6_3/mmc", "property": "altermagnetism and spin splitting", "method": {"name": "r²SCAN", "program": "dft", "known_error": "Its classing of a given order agreed with a second analysis for all 137 antiferromagnets in our tests, so it is as sure as the calculated order and structure."}, "notes": ["In the calculated order, spins are opposed in all of the V–V pairs at 2.71 Å and in none at 2.88 Å. The real crystal's pattern can be another.", "The values leave out spin–orbit coupling."], "caution": "The crystal's structure or ground state is in some doubt; see the notes after the results.", "values": {"is_altermagnet": false, "largest_spin_moment_within_a_sphere_μB": 0.43}, "structure": {"cell": {"a": 2.883, "c": 12.875}, "sites": [["V", "4f", "1/3", "2/3", 0.583], ["Pt", "2c", "1/3", "2/3", 0.25], ["N", "2a", 0, 0, 0]], "relaxed_in": "r²SCAN", "starting_structure": "a calculated one, made by putting other elements into a structure from the Materials Project or the Crystallography Open Database and relaxing it with the learned potential PET-OMat"}, "ground_state": {"method": "r²SCAN", "program": "dft", "energy_above_hull_meV_per_atom": 71, "magnetic_order": "antiferromagnetic", "kind_of_order_is_decided_in_this_method": false}, "notes_on_the_results": {"notes": ["It isn't an altermagnet, since an inversion takes one spin's atoms to the other's, which makes the two spins' bands the same at every k-point. None of the orders that were searched is one.", "The remaining notes are on the crystal's structure and ground state.", "The magnetic order is undecided, since the lowest states are too close to rank with confidence. DFT often gives a metal weak moments that the real one lacks, so this one's may not be real."]}}